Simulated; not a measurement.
{"formula": "Mn2CrSe6", "space_group": "C2/m", "property": "electric field gradients and quadrupole couplings", "method": {"name": "r²SCAN+rVV10", "program": "dft", "known_error": "In our tests on 74 crystals, none a known magnet or with a U, 83 quadrupole couplings lay typically 10% from the measured ones, but small ones can be far off, and in four salts with nearly degenerate d orbitals Fe's Mössbauer splittings were mostly 1.6 to 3 times too large."}, "notes": ["The gradients are for atoms at rest. Vzz is the tensor's principal value of largest size. A coupling is the size of eQVzz/h, for the isotope's tabulated quadrupole moment Q (Stone, IAEA, INDC(NDS)-0833, 2021). A site's number counts its element's sites in the structure's order.", "The gradients are those of the magnetic state, whose order, uneven filling of the orbitals or slight distortion can give a site a gradient or an asymmetry that the structure's symmetry forbids. Where it makes a site's atoms differ, the largest is given. An NQR line leaves out the hyperfine field of that order, which would split it.", "The remaining notes are on the crystal's structure and ground state.", "Without a U, r²SCAN+rVV10 can turn an insulating sulfide or selenide with moments into a metal, as r²SCAN did GaV₄S₈ in our tests, though most such metals had no gap in HSE06 either.", "r²SCAN+rVV10 can give a metal moments that are too large, or that the real one lacks, and can choose the wrong order."], "caution": "Some of these results are doubtful; see the notes after them.", "structure": {"cell": {"a": 15.509, "b": 3.52, "c": 7.261, "beta": 104.95}, "sites": [["Mn", "4i", 0.3341, 0, 0.6675], ["Cr", "2a", 0, 0, 0], ["Se", "4i", 0.1669, 0, 0.0946], ["Se", "4i", 0.168, 0, 0.5726], ["Se", "4i", 0.4981, 0, 0.7542]], "relaxed_in": "r²SCAN+rVV10", "starting_structure": "a calculated one from the Alexandria database"}, "values": {"sites": {"Mn": {"Vzz_1e21_V_per_m2": -0.15, "asymmetry": 0.38, "Vzz_axis": "at 45° to its shortest bond (to Se)", "isotope": "55Mn", "quadrupole_coupling_size_MHz": 1.19, "highest_NQR_line_MHz": 0.349}, "Cr": {"Vzz_1e21_V_per_m2": -0.39, "asymmetry": 0.6, "isotope": "53Cr", "quadrupole_coupling_size_MHz": 1.41, "highest_NQR_line_MHz": 0.746}, "Se1": {"Vzz_1e21_V_per_m2": -10.2, "asymmetry": 0.25}, "Se2": {"Vzz_1e21_V_per_m2": -3.87, "asymmetry": 0.49}, "Se3": {"Vzz_1e21_V_per_m2": 10.4, "asymmetry": 0.77}}}, "ground_state": {"method": "r²SCAN+rVV10", "program": "dft", "energy_above_hull_meV_per_atom": 7, "magnetic_order": "ferromagnetic"}, "notes_on_the_results": {"notes": ["At Mn, a coarser mesh of k-points changes the gradient by 7%.", "By Löwdin's projections, Mn's d orbitals hold 5.45 electrons, and dxy + dx²−y² − (dxz + dyz)/2 − dz² is +0.01, with z along the axis of Vzz. These counts move charge from anions to cations, so they compare only between sites with like neighbours, and to about 0.03 electron. A positive imbalance makes Vzz more positive, but uneven p orbitals, which aren't counted, often outweigh it.", "At Cr, Se1, Se2 and Se3, a coarser mesh of k-points may change the gradient by up to a quarter, or by 0.04 × 10²¹ V/m² where it is small."]}, "run_times": {"this_property": ["r²SCAN+rVV10 single point with electric field gradients, 2 runs (9 atoms, spin-polarised): 1.7 min (972 k-points) and 3.1 min (2,304 k-points) on 16 vCPUs (AMD EPYC).", "r²SCAN+rVV10 single point (9 atoms, 640 k-points, spin-polarised): 83 s on 16 vCPUs (AMD EPYC).", "Together these used 98 vCPU-minutes."]}}